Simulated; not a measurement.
{"formula": "Ca2La4Sb3N2", "space_group": "I4/mmm", "property": "Bader charges", "method": {"name": "r²SCAN+rVV10, with Bader's analysis of the density", "program": "our DFT code", "known_error": "In our tests on over 100 crystals, our DFT code's and VASP's mean charges of an element differed by 0.01 e in the median, and by about 0.3 e at most, in perchlorates, where our DFT code's match a calculation with all the electrons."}, "notes": ["Sites are numbered by element in the order of the structure's list, and are given only where an element's atoms differ by 0.05 e or more.", "A Bader charge is not an oxidation state: in a salt it's usually smaller, and in an alloy it also counts how the atoms share the space.", "Our own script averages the atoms' charges, and gives any maximum of the density on a bond between two like atoms of a non-metal or metalloid to those atoms.", "Electrons between the atoms, as in an electride, count as an atom's unless the density has a maximum there.", "The values leave out spin–orbit coupling."], "values": {"mean_charges_e": {"Ca": 1.45, "La": 1.56, "Sb": -1.84, "N": -1.8}, "charges_of_unlike_sites_e": {"Sb1": -1.77, "Sb2": -1.87}, "mean_basin_volumes_Å3": {"Ca": 16.0, "La": 22.7, "Sb": 50.9, "N": 18.2}}, "structure": {"cell": {"a": 4.928, "c": 25.684}, "sites": [["Ca", "4e", 0, 0, 0.3031], ["La", "8g", 0, 0.5, 0.0882], ["Sb", "2a", 0, 0, 0], ["Sb", "4e", 0, 0, 0.1793], ["N", "4e", 0, 0, 0.3956]], "relaxed_in": "r²SCAN+rVV10", "starting_structure": "a calculated one from the Alexandria database"}, "ground_state": {"method": "r²SCAN+rVV10", "program": "our DFT code", "energy_above_hull_meV_per_atom": 93, "magnetic_order": "none"}, "run_times": {"this_property": ["Our DFT code, r²SCAN+rVV10 single point with Bader charges (11 atoms, 288 k-points): 59 s on 4 vCPUs (AMD EPYC)."]}}